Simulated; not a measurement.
{"formula": "Ba3AlSn2O9", "space_group": "P-3m1", "property": "Mössbauer parameters", "of": {"nucleus": "119Sn"}, "method": {"name": "r²SCAN", "program": "dft", "known_error": "In our tests its isomer shifts missed 27 measured ones by 0.12 mm/s on average, and its splittings were typically a quarter off, and too large for tin(II)."}, "notes": ["The parameters are for atoms at rest. Velocities are for the γ ray of 23.87 keV. The splitting has the sign of eQVzz, for the excited level's tabulated quadrupole moment Q of −132 mb (Stone, IAEA, INDC(NDS)-0833, 2021).", "The hyperfine field rests on the calculated magnetic order, leaves out its orbital and dipolar parts, and isn't given as a value. At Sb in Pd₂MnSb it was 15% too large (Phys. Rev. C 13, OSTI 7362589).", "The isomer shift is against CaSnO₃ or SnO₂, from the density at the nucleus by a straight line that is fitted to the measured shifts of 27 sites. How well it ranks similar crystals hasn't been tested.", "Spin–orbit coupling is left out, which can move the gradients at and beside Sn. In our tests it moved some heavy elements' by next to nothing, and Bi's in Bi₂Se₃ by over half.", "The gradients are those of the magnetic state, whose order, uneven filling of the orbitals or slight distortion can give a site a gradient or an asymmetry that the structure's symmetry forbids.", "The remaining notes are on the crystal's structure and ground state.", "r²SCAN can give a metal moments that are too large, or that the real one lacks, and can choose the wrong order."], "caution": "The crystal's structure or ground state is in some doubt; see the notes after the results.", "values": {"sites": {"Sn": {"isomer_shift_mm_per_s": 0.05, "quadrupole_splitting_mm_per_s": 0.03, "Vzz_1e21_V_per_m2": -0.31, "asymmetry": 0, "Vzz_axis": "along c", "contact_hyperfine_field_T": null}}}, "structure": {"cell": {"a": 5.741, "c": 7.044}, "sites": [["Ba", "1a", 0, 0, 0], ["Ba", "2d", "1/3", "2/3", 0.3355], ["Al", "1b", 0, 0, 0.5], ["Sn", "2d", "1/3", "2/3", 0.8252], ["O", "3e", 0.5, 0, 0], ["O", "6i", 0.1608, 0.8392, 0.6593]], "relaxed_in": "r²SCAN", "starting_structure": "a calculated one from the Alexandria database"}, "ground_state": {"method": "r²SCAN", "program": "dft", "energy_above_hull_meV_per_atom": 85, "magnetic_order": "ferromagnetic", "kind_of_order_is_decided_in_this_method": false}, "notes_on_the_results": {"notes": ["At Sn the calculation gives a contact hyperfine field of −7.2 T, counted as positive along the crystal's net spin moment.", "By Löwdin's projections, Sn's valence shell holds 0.74 s and 1.50 p electrons, of which the p orbital along the axis of Vzz holds 0.50 electrons, and the two across it 0.50 each on average. These counts move charge from anions to cations, so they compare only between sites with like neighbours, and to about 0.03 electron. In our tests an imbalance of under 0.2 electron followed the gradient poorly. In a few test crystals an s electron was worth about +3.6 mm/s of shift, and a p electron −0.4.", "The remaining notes are on the crystal's structure and ground state.", "The magnetic order is undecided, since a rougher run with opposed spins, which are slight within the atomic spheres, ended near or below parallel spins and wasn't followed up.", "The ground state's Fermi level lies about 0.3 eV below a gap of about 2.4 eV, with 1 hole between them for every 15 atoms. The crystal's carriers and moments are those of holes in its anions' p bands. A functional without exact exchange spreads such holes too far, and so can a hybrid on the same symmetric structure. A real crystal would probably trap them, on single anions or in bonds between two, and not be a magnetic metal."]}, "run_times": {"this_property": ["r²SCAN single point with electric field gradients, 2 runs (15 atoms, spin-polarised): 23 s (525 k-points) and 30 s (972 k-points) on 16 vCPUs (AMD EPYC).", "r²SCAN single point (15 atoms, 525 k-points, spin-polarised): 16 s on 16 vCPUs (AMD EPYC).", "Together these used 18 vCPU-minutes."]}}